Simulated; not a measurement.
{"formula": "CoFe2O4", "space_group": "Fd-3m", "property": "a calculation that gave no result", "of": {"calculation": "the spins' linear response", "settings": {"transition": "Curie", "functional": "r2SCAN"}}, "method": {"name": "the spins' linear response, for the crystal as relaxed in r²SCAN+U (U = 2.3 eV on Co and 2.5 eV on Fe)", "program": "dft"}, "notes": ["The remaining notes are on the crystal's structure and ground state.", "In our tests on oxides, the gap in r²SCAN with a U missed measured ones by 0.5 eV on average, and was about as often too wide as too narrow.", "r²SCAN+U can choose the wrong magnetic order, or give one to a crystal that really has none."], "caution": "The crystal's structure or ground state is in some doubt; see the notes after the results.", "structure": {"origin_choice": 2, "cell": {"a": 8.453}, "sites": [["Co", "8a", 0.125, 0.125, 0.125], ["Fe", "16d", 0.5, 0.5, 0.5], ["O", "32e", 0.2598, 0.2598, 0.2598]], "relaxed_in": "r²SCAN+U (U = 2.3 eV on Co and 2.5 eV on Fe)", "starting_structure": "a calculated one from the Materials Project"}, "ground_state": {"method": "r²SCAN+U", "program": "dft", "energy_above_hull_meV_per_atom": 11, "magnetic_order": "ferrimagnetic"}, "notes_on_the_results": {"notes": ["The calculation in r²SCAN gave no ordering temperature. The response leaves out the U with which the crystal was relaxed. In this calculation its electrons settled in a metallic state, which is probably not their lowest, so there are no values.", "The remaining notes are on the crystal's structure and ground state.", "The crystal lies 11 meV per atom above another structure of this formula, one from the Materials Project in space group Imma."]}, "run_times": {"this_calculation": ["r²SCAN single point (14 atoms, 5×5×5 k-mesh, spin-polarised, light settings): 9 s on 4 vCPUs (AMD EPYC)."]}}